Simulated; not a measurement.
{"formula": "Cs2KMnF6", "space_group": "Fm-3m", "property": "the elastic constants, and the bulk, shear and Young's moduli", "method": {"name": "small strains, starting from the crystal as relaxed in rVV10", "program": "VASP 6.6.1", "run_in": "rVV10", "as_run": ["VASP strained the relaxed crystal, in rVV10."], "in_general": "The cell is strained slightly along each independent direction, its atoms are relaxed, and the elastic constants are read from the stresses, in the ground state's own method and magnetic order. The moduli are Hill's means for a dense polycrystal at 0 K. They say how a perfect crystal gives at first, and nothing of when it yields or breaks. Our DFT code, VASP or ABINIT gives the forces and stresses, and our own scripts fit the constants to them. Outside our DFT code they also relax the atoms, and they correct VASP's stress for its cutoff."}, "notes": ["VASP strained the relaxed crystal, in rVV10."], "caution": "Some of these results are doubtful; see the notes after them.", "values": {"bulk_modulus_in_GPa": null, "shear_modulus_in_GPa": null, "Young's_modulus_in_GPa": null}, "structure": {"cell": {"a": 9.04}, "sites": [["Cs", "8c", 0.25, 0.25, 0.25], ["K", "4a", 0, 0, 0], ["Mn", "4b", 0.5, 0.5, 0.5], ["F", "24e", 0.2824, 0, 0]], "relaxed_in": "rVV10", "starting_structure": "a calculated one from the Materials Project"}, "notes_on_the_results": {"notes": ["Stiffness: no reliable result. A strained cell lies 0.9 meV per atom lower than it would if its stress were linear in the strain, so the stresses give no reliable elastic constants. That can happen where a strain lets an open shell's orbitals or spins settle into another state, or where the crystal is near an instability.", "A linear fit to the stresses all the same gives, in GPa, C₁₁ = −4.5, C₁₂ = 64.2, C₄₄ = 15.7 (atoms relaxed under strains of about 1%, averaged over magnetic domains). By those the crystal would be mechanically unstable. These numbers may be far off, and don't count as results."]}, "run_times": {"this_calculation": ["The learned potential PET-OMat, finite-difference Hessian to precondition DFT's relaxation, 5 runs (10 atoms): 8 to 11 s each on 4 vCPUs (AMD EPYC), summing to 46 s.", "VASP, rVV10 relaxation in a fixed cell for the elastic constants, 5 runs (10 atoms, 9×9×9 k-mesh, spin-polarised): from 7.5 min (2 steps) to 80 min (7 steps) on 16 vCPUs, summing to 3.0 h.", "VASP, rVV10 single point for the elastic constants (10 atoms, 9×9×9 k-mesh, spin-polarised): 5.8 min on 16 vCPUs (AMD EPYC).", "Together these used 50 vCPU-hours."]}}